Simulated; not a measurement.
{"formula": "LiTl3Mn2Br9", "space_group": "P-3m1", "property": "plasma frequency and Fermi velocity", "method": {"name": "r²SCAN+U+rVV10 (U = 1.7 eV on Mn)", "program": "The DFT code and BoltzTraP2 26.3.1", "known_error": "In our tests on 28 metals, its plasma frequencies missed the measured ones by 13% in the median and were mostly too high, most of all in the magnets Fe and FeSn, at 1.7 and 2.6 times the measured."}, "notes": ["BoltzTraP2 interpolated the bands from 182 irreducible k-points. The sums over the Fermi surface are at 300 K, without spin–orbit coupling. The plasma frequency is Drude's, unscreened. All electrons are taken to have one mean free path λ, which isn't calculated. Correlations that make electrons heavier are left out.", "These figures depend on the U, and this method can leave a real Mott insulator metallic.", "These are the figures of the magnetic order that is given, and can change much with that order.", "The remaining notes are on the crystal's structure and ground state.", "r²SCAN+U+rVV10 can choose the wrong magnetic order, or give one to a crystal that really has none."], "caution": "The crystal's structure or ground state is in some doubt; see the notes after the results.", "values": {"plasma_frequency_eV": 0.97, "rms_fermi_velocity_1e5_m_per_s": 3.07, "resistivity_times_mean_free_path_1e-16_ohm_m2": 165, "lowest_plasma_frequency_eV": 0.71, "highest_plasma_frequency_eV": 1.08, "resistivity_times_mean_free_path_along_best_axis_1e-16_ohm_m2": 136, "resistivity_times_mean_free_path_along_worst_axis_1e-16_ohm_m2": 288, "spin_polarisation_of_current_percent": 100}, "structure": {"cell": {"a": 7.348, "c": 9.04}, "sites": [["Li", "1a", 0, 0, 0], ["Tl", "1b", 0, 0, 0.5], ["Tl", "2d", "1/3", "2/3", 0.1441], ["Mn", "2d", "1/3", "2/3", 0.6727], ["Br", "3f", 0.5, 0, 0.5], ["Br", "6i", 0.1671, 0.8329, 0.8294]], "relaxed_in": "r²SCAN+U+rVV10 (U = 1.7 eV on Mn)", "starting_structure": "a calculated one from the Alexandria database"}, "ground_state": {"method": "r²SCAN+U+rVV10", "program": "dft", "energy_above_hull_meV_per_atom": 62, "magnetic_order": "ferromagnetic"}, "notes_on_the_results": {"notes": ["The plasma frequency is 1.08 eV in the ab plane and 0.71 along c, with a root mean square of 0.97.", "The resistivity times λ is 136 × 10⁻¹⁶ Ω m² in the ab plane and 288 along c, with a harmonic mean of 165.", "The mean plasma frequency is 0.97 eV for the majority spin and 0.00 eV for the minority spin, which add in squares. In these sums the two spins have 0.11 and 0.00 states per eV and atom. With one relaxation time, the current's spin polarisation is 100%, in favour of the majority spin.", "The remaining notes are on the crystal's structure and ground state.", "The ground state's Fermi level lies about 0.3 eV below a gap of about 2.8 eV, with 1 hole between them for every 15 atoms.", "The crystal comes out as a metal with its U, which suits insulators: a U favours moments, and an order of charges or orbitals that would open a gap can be missed."]}, "run_times": {"this_property": ["r²SCAN+U+rVV10 single point with band energies, 5 runs (15 atoms, 288 k-points, spin-polarised): from 22 s (bands at 31 k-points) to 2.1 min (bands at 320 k-points) on 16 vCPUs (Intel Xeon), summing to 5.8 min.", "BoltzTraP2, band interpolation and Boltzmann transport, 3 runs (15 atoms, 8 bands): from 2 s (31 irreducible k-points) to 3 s (182 irreducible k-points) on 4 vCPUs (AMD EPYC), summing to 8 s.", "Together these used 94 vCPU-minutes."]}}